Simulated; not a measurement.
{"formula": "Na4PbO4", "space_group": "P-1", "property": "elastic stiffness", "method": {"name": "r²SCAN, from the stresses under strains of about 1% with the atoms relaxed, at 0 K", "program": "dft", "known_error": "In our tests of r²SCAN on semiconductors and insulators without moments, the bulk modulus was typically 6% from the measured one (167 crystals), and the shear modulus 4%, mostly too high (57)."}, "notes": ["The constants are the independent ones, in Voigt's notation, with x along a and y in the plane of a and b.", "The first three moduli are a polycrystal's, as Hill's means of Reuss's and Voigt's bounds, and they give the sound speeds and the Debye temperature. The hydrostatic bulk modulus is a single crystal's, in the limit of zero pressure. The minimum conductivity is Cahill's estimate of what vibrations alone would carry in the same solid fully disordered, at high temperature, and isn't the crystal's.", "An elastically stable crystal can still have unstable vibrations.", "The values leave out spin–orbit coupling.", "The remaining notes are on the crystal's structure and ground state.", "The gap in r²SCAN is typically 20 to 30% too narrow, by our tests."], "caution": "The crystal's structure or ground state is in some doubt; see the notes after the results.", "values": {"bulk_modulus_GPa": 49.7, "shear_modulus_GPa": 22.6, "young_modulus_GPa": 59.0, "poisson_ratio": 0.3, "elastically_stable": true, "elastic_constants_GPa": {"C11": 84.6, "C12": 30.3, "C13": 34.0, "C22": 85.9, "C23": 33.0, "C33": 83.6, "C44": 18.6, "C55": 19.1, "C66": 26.6, "C14": 1.2, "C15": 2.0, "C16": -2.0, "C24": -0.3, "C25": 2.3, "C26": -2.8, "C34": -4.4, "C35": 1.2, "C36": 2.7, "C45": 2.7, "C46": 2.1, "C56": 1.9}, "density_g_per_cm3": 4.34, "hydrostatic_bulk_modulus_GPa": 49.5, "bulk_modulus_bounds_GPa": [49.5, 49.9], "shear_modulus_bounds_GPa": [22.0, 23.3], "universal_anisotropy_index": 0.31, "bulk_over_shear_modulus": 2.19, "young_moduli_along_x_y_z_GPa": [66.2, 68.3, 62.2], "linear_compressibilities_along_x_y_z_per_TPa": [6.77, 6.79, 6.62], "longitudinal_sound_speed_km_per_s": 4.29, "transverse_sound_speed_km_per_s": 2.28, "mean_sound_speed_km_per_s": 2.55, "debye_temperature_K": 305, "minimum_lattice_thermal_conductivity_W_per_m_K": 0.79}, "structure": {"cell": {"a": 5.931, "b": 5.936, "c": 8.965, "alpha": 70.93, "beta": 82.49, "gamma": 68.76}, "sites": [["Na", "2i", 0.2214, 0.1121, 0.2054], ["Na", "2i", 0.2357, 0.9808, 0.5677], ["Na", "2i", 0.2461, 0.564, 0.4086], ["Na", "2i", 0.2518, 0.7481, 0.9949], ["Pb", "2i", 0.225, 0.3389, 0.7709], ["O", "2i", 0.0107, 0.1155, 0.8041], ["O", "2i", 0.0147, 0.685, 0.6225], ["O", "2i", 0.3419, 0.348, 0.9734], ["O", "2i", 0.4915, 0.1996, 0.6146]], "relaxed_in": "r²SCAN", "starting_structure": "a calculated one from the Materials Project"}, "ground_state": {"method": "r²SCAN", "program": "dft", "energy_above_hull_meV_per_atom": 22, "magnetic_order": "none"}, "notes_on_the_results": {"notes": ["The remaining notes are on the crystal's structure and ground state.", "Learned potentials relaxed some other structures of this formula and put them higher, and DFT didn't calculate them, so one may still be lower."]}, "run_times": {"this_property": ["r²SCAN relaxation in a fixed cell for the elastic constants, 13 runs (18 atoms, 75 k-points): from 13 s (3 steps) to 24 s (4 steps) on 16 vCPUs (AMD EPYC), summing to 3.8 min."]}}